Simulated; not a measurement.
{"material": "amorphous SiO₂/largely crystalline HfO₂ with an oxide layer of 50% Ho and 50% Tl", "family": "dipole layers between amorphous silica and largely crystalline hafnia", "design": {"dopant": "Ho", "codopant": "Tl", "share": 50}, "added_cations_1e14_per_cm2": {"Ho": 3.63, "Tl": 3.63}, "method": "Learned potentials made this structure. NEP89 quenched the two films, and PET-MAD relaxed them, and then, with every mass set to 25 u, melted the middle of the stack at 5000 K, held it at 3200 K for 4.5 ps, cooled it to 1400 K in 9 ps and then to 100 K, and relaxed it. r²SCAN in our DFT code at 500 eV (PAW, Γ point, dipole correction) then relaxed it for up to 12 steps, towards 0.12 eV/Å. Atoms tagged 0 stayed where the potentials put them, and those tagged 2 moved as one body. The undoped stacks' and crystalline oxides' values were calculated beforehand in our DFT code, with the same PAW files. A threshold shift is the vacuum step of a blank, which is the same stack with a layer of HfO₂, less this stack's. The learned potential is poor for open 4f shells, so it melted Y in place of Ho, and only the DFT relaxation tells the two apart. There Ho is trivalent, with its 4f electrons held in the core, so their levels are left out of the gap.", "check_against_measurements": "This method missed its check: for six elements, differences between mean shifts were 0.32 V off, where 0.25 was allowed and predicting no change gives 0.44. That supports a large change's direction, and not its size. The other quantities are unchecked. No measured shift was compared for Ho. No measured shift was compared for Tl.", "limits": "There is no silicon channel, gate metal or fixed charge, and the layer was put at the interface by hand. The potentials have no explicit long-range electrostatics. PET-MAD's energies favour large dipoles more than r²SCAN's do, so it probably exaggerates differences between layers. The slab's free faces can set its gap. The melt's height is fixed by an assumed volume for each oxide, which the added thickness mostly repeats.", "note": "This is one small glass. Its step scatters from glass to glass by 0.6 to 1.2 V, depending on the layer, so only the mean of many is a prediction. A state's shares are as our DFT code divides it among the atoms, and another division would give other shares.", "caution": "Some of these results are doubtful; see the notes after them.", "zero_of_the_shifts": "The blank only adds HfO₂ to HfO₂, which should shift nothing, yet its vacuum step lies 0.26 ± 0.05 V from that of the stack with no layer, for an unknown cause. So the zero of these shifts is unsure by about that much, and those from the blank were mostly more negative than the measured ones.", "threshold_shift_of_all_cells_V": {"mean": -0.807, "standard_error": 0.076, "cells": 126, "mean_from_the_stack_with_no_layer": -0.536}, "r2SCAN": {"vacuum_step_hafnia_less_silica_eV": 0.514, "slab_gap_eV": 3.526, "highest_filled_state_shares": {"O": 0.96, "Si": 0.0, "Hf": 0.04, "Tl": 0.0, "Ho": 0.0}, "lowest_empty_state_shares": {"O": 0.61, "Si": 0.18, "Hf": 0.0, "Tl": 0.21, "Ho": 0.0}, "threshold_shift_V": -1.465, "largest_force_left_eV_per_angstrom": 0.092, "dopants": {"Ho": {"effective_coordination_number": 5.24, "oxygen_bond_angstrom": 2.222, "share_of_its_oxygens_on_Si": 0.33, "share_of_its_oxygens_on_Hf": 0.81}, "Tl": {"effective_coordination_number": 4.38, "oxygen_bond_angstrom": 2.724, "share_of_its_oxygens_on_Si": 0.7, "share_of_its_oxygens_on_Hf": 0.35}}, "Si_O_Si_bridges": 42, "oxygens_on_one_Si": 12, "O_O_bonds": 0}, "structure_from_the_learned_potentials": {"cell_angstrom": [10.5, 10.5, 29.0], "elements": "O O O O Si O O Si O O O Si O O Si O O Si O O O O O O O O O O Si O Si O Si O O Si O Si O O O O Si O Si O O Si O O Si Si Si O O Si O O O O O Si Si O Si Si O Si Si Si O O O O O O O O O O Hf Hf Hf Hf Hf O Hf O O Hf Hf O O O O O O O O Hf O O O Hf Hf O Hf O O Hf Hf O Hf O O Hf O O O O O O Hf O O Hf Hf Hf O O Hf Hf Hf O Hf O O O O O O O O O O Tl Ho Ho O O Tl O Tl Tl Ho O O Ho O O", "tags": "0100001010110000100011001011011001110111011010101010100011111110001101102121212122212111221212222211221212211112222121111221121121112222111112211111111111111111", "positions_angstrom": [[1.927, 1.31, 7.593], [0.304, 6.134, 12.143], [3.949, 4.829, 5.822], [0.362, 1.265, 5.472], [1.901, 1.433, 5.96], [4.692, 8.739, 5.338], [0.352, 8.103, 16.623], [2.369, 4.428, 5.952], [0.998, 0.329, 12.23], [0.579, 6.617, 7.396], [0.586, 8.442, 11.202], [9.529, 8.318, 17.591], [9.398, 4.539, 7.173], [5.057, 4.369, 8.023], [8.849, 8.543, 6.018], [2.846, 0.21, 5.446], [0.759, 10.418, 9.604], [0.757, 1.27, 8.71], [10.086, 7.746, 5.297], [2.122, 8.178, 5.817], [9.074, 10.141, 11.242], [2.083, 4.966, 13.812], [7.41, 8.107, 5.385], [7.438, 3.297, 8.398], [5.722, 4.465, 10.477], [5.612, 6.641, 6.632], [4.818, 8.324, 9.91], [4.156, 8.026, 12.476], [5.364, 5.053, 6.592], [0.683, 3.677, 11.913], [4.342, 3.782, 11.159], [6.166, 9.104, 7.456], [8.04, 3.655, 6.921], [2.874, 4.416, 10.603], [8.684, 7.724, 12.065], [8.253, 7.324, 8.879], [9.86, 1.13, 7.905], [0.245, 10.057, 11.092], [4.219, 2.31, 10.514], [0.479, 4.914, 9.514], [2.357, 2.89, 5.399], [7.559, 8.481, 9.768], [0.663, 4.833, 13.064], [6.804, 4.389, 6.111], [1.332, 3.848, 10.44], [1.598, 4.3, 7.408], [4.369, 10.451, 11.519], [5.981, 8.136, 6.148], [6.655, 1.378, 11.079], [1.528, 5.65, 5.197], [5.216, 1.03, 10.557], [9.491, 1.085, 6.318], [6.412, 4.504, 9.006], [8.904, 10.156, 5.866], [3.611, 9.394, 7.644], [0.962, 7.053, 5.879], [4.465, 3.892, 12.759], [9.531, 6.86, 9.786], [7.273, 5.965, 8.784], [1.033, 2.458, 9.723], [10.094, 4.671, 14.256], [7.937, 8.964, 11.271], [4.972, 8.968, 11.472], [8.875, 8.168, 7.592], [4.966, 9.235, 8.535], [0.256, 5.11, 7.911], [9.898, 7.802, 19.103], [10.026, 7.215, 11.301], [3.306, 9.262, 6.044], [4.288, 7.912, 14.13], [5.217, 0.236, 9.126], [8.444, 2.309, 6.098], [2.499, 6.5, 23.741], [2.626, 10.318, 20.133], [2.495, 1.25, 23.743], [5.746, 0.251, 20.191], [5.996, 8.94, 23.799], [4.144, 1.084, 18.082], [4.244, 1.29, 21.789], [2.824, 6.046, 16.231], [9.497, 5.128, 22.269], [4.247, 2.543, 23.373], [0.748, 7.792, 23.371], [9.886, 0.961, 16.673], [7.746, 7.793, 23.371], [4.267, 4.021, 18.76], [6.007, 4.12, 17.705], [2.905, 3.411, 15.945], [7.746, 1.292, 21.788], [0.747, 2.542, 23.372], [0.834, 6.38, 19.629], [2.497, 8.94, 23.803], [7.888, 4.75, 18.017], [0.748, 4.014, 21.983], [0.743, 1.291, 21.787], [2.497, 3.691, 23.801], [9.496, 6.497, 23.741], [7.744, 6.542, 21.786], [5.302, 7.92, 19.49], [2.484, 1.866, 17.162], [5.995, 6.499, 23.741], [9.497, 3.688, 23.794], [2.303, 2.338, 19.263], [2.499, 10.378, 22.274], [2.377, 7.818, 16.79], [5.996, 1.25, 23.743], [5.997, 5.129, 22.27], [9.383, 0.098, 20.086], [9.544, 5.273, 20.095], [0.778, 0.985, 19.757], [4.343, 2.22, 19.754], [7.746, 9.265, 21.983], [5.997, 10.379, 22.273], [9.497, 8.937, 23.794], [5.997, 3.69, 23.798], [7.543, 0.718, 19.091], [4.245, 6.54, 21.784], [10.11, 0.379, 14.868], [2.684, 0.724, 15.548], [1.021, 0.457, 17.755], [6.021, 5.301, 20.195], [4.246, 4.013, 21.984], [4.246, 7.791, 23.371], [10.117, 2.581, 19.777], [0.454, 5.295, 17.956], [7.747, 2.543, 23.372], [4.361, 9.632, 19.137], [9.612, 3.792, 18.428], [4.247, 9.263, 21.984], [5.633, 3.93, 15.755], [4.035, 4.581, 14.649], [4.281, 6.102, 19.519], [9.498, 10.378, 22.271], [0.751, 9.265, 21.985], [2.497, 5.128, 22.271], [7.746, 4.015, 21.982], [5.49, 6.102, 17.72], [6.436, 9.976, 17.959], [6.291, 2.466, 19.041], [8.425, 1.988, 17.655], [4.762, 6.392, 14.393], [9.497, 1.246, 23.744], [0.746, 6.539, 21.786], [9.036, 9.867, 17.532], [3.972, 8.942, 17.252], [5.295, 0.792, 15.394], [6.045, 8.124, 16.876], [7.732, 6.497, 19.468], [5.455, 8.791, 14.818], [6.514, 9.103, 11.98], [8.157, 2.051, 12.651], [2.462, 7.412, 18.798], [2.464, 7.102, 9.625], [7.807, 5.732, 14.613], [1.49, 10.174, 14.189], [2.796, 8.343, 14.694], [8.169, 7.464, 17.256], [1.126, 4.701, 15.949], [0.352, 2.841, 16.903], [2.482, 5.321, 20.224]]}, "structure_after_r2SCAN": {"cell_angstrom": [10.5, 10.5, 29.0], "elements": "O O O O Si O O Si O O O Si O O Si O O Si O O O O O O O O O O Si O Si O Si O O Si O Si O O O O Si O Si O O Si O O Si Si Si O O Si O O O O O Si Si O Si Si O Si Si Si O O O O O O O O O O Hf Hf Hf Hf Hf O Hf O O Hf Hf O O O O O O O O Hf O O O Hf Hf O Hf O O Hf Hf O Hf O O Hf O O O O O O Hf O O Hf Hf Hf O O Hf Hf Hf O Hf O O O O O O O O O O Tl Ho Ho O O Tl O Tl Tl Ho O O Ho O O", "tags": "0100001010110000100011001011011001110111011010101010100011111110001101102121212122212111221212222211221212211112222121111221121121112222111112211111111111111111", "positions_angstrom": [[1.927, 1.31, 7.593], [0.237, 6.174, 12.144], [3.949, 4.829, 5.822], [0.362, 1.265, 5.472], [1.901, 1.433, 5.96], [4.692, 8.739, 5.338], [-0.064, 7.734, 16.41], [2.369, 4.428, 5.952], [0.784, 0.512, 12.198], [0.579, 6.617, 7.396], [0.486, 8.558, 11.39], [9.109, 7.974, 17.363], [9.398, 4.539, 7.173], [5.057, 4.369, 8.023], [8.849, 8.543, 6.018], [2.846, 0.21, 5.446], [0.718, 10.414, 9.605], [0.757, 1.27, 8.71], [10.086, 7.746, 5.297], [2.122, 8.178, 5.817], [8.934, 10.158, 11.144], [1.849, 4.761, 13.719], [7.41, 8.107, 5.385], [7.438, 3.297, 8.398], [5.66, 4.426, 10.471], [5.612, 6.641, 6.632], [4.761, 8.289, 9.865], [3.99, 7.911, 12.343], [5.364, 5.053, 6.592], [0.442, 3.676, 11.792], [4.26, 3.724, 11.128], [6.166, 9.104, 7.456], [8.04, 3.655, 6.921], [2.795, 4.394, 10.593], [8.572, 7.76, 12.075], [8.245, 7.332, 8.893], [9.86, 1.13, 7.905], [0.105, 10.149, 11.083], [4.137, 2.276, 10.426], [0.419, 4.936, 9.499], [2.357, 2.89, 5.399], [7.462, 8.451, 9.748], [0.432, 4.779, 12.983], [6.804, 4.389, 6.111], [1.252, 3.855, 10.417], [1.598, 4.3, 7.408], [4.23, 10.39, 11.459], [5.981, 8.136, 6.148], [6.511, 1.378, 11.211], [1.528, 5.65, 5.197], [5.127, 0.999, 10.583], [9.491, 1.085, 6.318], [6.401, 4.488, 9.025], [8.904, 10.156, 5.866], [3.611, 9.394, 7.644], [0.962, 7.053, 5.879], [4.322, 3.777, 12.719], [9.547, 6.981, 9.814], [7.294, 5.942, 8.812], [1.018, 2.476, 9.676], [9.822, 4.567, 14.112], [7.816, 8.966, 11.25], [4.854, 8.913, 11.44], [8.875, 8.168, 7.592], [4.966, 9.235, 8.535], [0.256, 5.11, 7.911], [9.459, 7.454, 18.878], [9.949, 7.294, 11.369], [3.306, 9.262, 6.044], [3.984, 7.719, 14.007], [5.247, 0.214, 9.146], [8.444, 2.309, 6.098], [2.064, 6.127, 23.5], [2.17, 9.951, 19.897], [2.06, 0.878, 23.502], [5.336, -0.12, 19.97], [5.561, 8.567, 23.558], [3.729, 0.758, 17.898], [3.809, 0.917, 21.548], [2.489, 5.756, 16.081], [9.062, 4.756, 22.028], [3.812, 2.171, 23.132], [0.313, 7.419, 23.13], [9.459, 0.636, 16.444], [7.31, 7.42, 23.13], [3.834, 3.696, 18.566], [5.622, 3.797, 17.586], [2.569, 3.127, 15.813], [7.311, 0.92, 21.547], [0.312, 2.169, 23.131], [0.412, 6.048, 19.412], [2.062, 8.568, 23.562], [7.503, 4.45, 17.795], [0.313, 3.641, 21.742], [0.308, 0.919, 21.546], [2.062, 3.319, 23.56], [9.06, 6.124, 23.5], [7.309, 6.17, 21.545], [4.896, 7.595, 19.215], [2.084, 1.54, 16.958], [5.56, 6.126, 23.5], [9.062, 3.315, 23.553], [1.874, 1.989, 19.065], [2.064, 10.006, 22.033], [1.967, 7.525, 16.589], [5.561, 0.878, 23.502], [5.562, 4.756, 22.029], [8.956, -0.266, 19.842], [9.12, 4.92, 19.86], [0.335, 0.614, 19.526], [3.889, 1.921, 19.574], [7.311, 8.893, 21.742], [5.562, 10.006, 22.032], [9.062, 8.564, 23.553], [5.562, 3.318, 23.557], [7.114, 0.415, 18.902], [3.81, 6.168, 21.543], [9.719, 0.051, 14.634], [2.299, 0.431, 15.337], [0.597, 0.138, 17.512], [5.613, 4.954, 19.934], [3.811, 3.641, 21.743], [3.811, 7.418, 23.13], [9.684, 2.216, 19.521], [0.06, 4.953, 17.743], [7.312, 2.171, 23.131], [3.917, 9.315, 18.943], [9.21, 3.456, 18.196], [3.812, 8.891, 21.743], [5.336, 3.646, 15.621], [3.737, 4.386, 14.614], [3.852, 5.776, 19.284], [9.063, 10.006, 22.03], [0.316, 8.892, 21.744], [2.062, 4.756, 22.03], [7.311, 3.642, 21.741], [5.078, 5.766, 17.5], [6.039, 9.697, 17.716], [5.864, 2.136, 18.88], [7.995, 1.667, 17.419], [4.469, 6.209, 14.305], [9.062, 0.874, 23.503], [0.311, 6.167, 21.546], [8.651, 9.525, 17.278], [3.538, 8.646, 17.053], [5.045, 0.529, 15.382], [5.613, 7.815, 16.752], [7.338, 6.156, 19.26], [5.115, 8.611, 14.722], [6.386, 9.079, 11.953], [8.047, 1.933, 12.854], [2.027, 7.102, 18.586], [2.386, 7.127, 9.877], [7.411, 5.435, 14.769], [1.137, 9.917, 13.993], [2.449, 8.078, 14.485], [7.733, 7.135, 17.039], [0.794, 4.382, 15.801], [-0.044, 2.515, 16.652], [2.049, 4.983, 19.98]]}, "notes_on_the_results": {"known_limit": "Where our DFT code holds a lanthanide's 4f shell in the core, it uses pslibrary's PAW files with an added f projector. That projector was set by agreement with VASP, so a repeat in VASP isn't wholly independent. "}, "run_times": ["melt and quench of 2 cells with the learned potential PET-MAD, 64 runs (160 atoms): 2,707 to 10,926 s each on 4 vCPUs (AMD EPYC, Intel Xeon).", "r²SCAN relaxation in our DFT code, 126 runs (160 atoms): 123 to 1,698 s each on 16 vCPUs (AMD EPYC, Intel Xeon).", "HSE06 single point in our DFT code, 4 runs (160 atoms): 469 to 783 s each on 16 vCPUs (AMD EPYC, Intel Xeon)."]}